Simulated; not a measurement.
{"material": "amorphous SiO₂/largely crystalline HfO₂ with an oxide layer of 50% Cs and 50% Te", "family": "dipole layers between amorphous silica and largely crystalline hafnia", "design": {"dopant": "Te", "codopant": "Cs", "share": 50}, "added_cations_1e14_per_cm2": {"Cs": 3.63, "Te": 3.63}, "method": "Learned potentials made this structure. NEP89 quenched the two films, and PET-MAD relaxed them, and then, with every mass set to 25 u, melted the middle of the stack at 5000 K, held it at 3200 K for 4.5 ps, cooled it to 1400 K in 9 ps and then to 100 K, and relaxed it. r²SCAN at 500 eV (PAW, Γ point, dipole correction) then relaxed it for up to 12 steps, towards 0.12 eV/Å. Atoms tagged 0 stayed where the potentials put them, and those tagged 2 moved as one body. The undoped stacks' and crystalline oxides' values were calculated beforehand in the DFT code, with the same PAW files. A threshold shift is the vacuum step of a blank, which is the same stack with a layer of HfO₂, less this stack's.", "check_against_measurements": "This method missed its check: for six elements, differences between mean shifts were 0.32 V off, where 0.25 was allowed and predicting no change gives 0.44. That supports a large change's direction, and not its size. The other quantities are unchecked. No measured shift was compared for Cs. No measured shift was compared for Te.", "limits": "There is no silicon channel, gate metal or fixed charge, and the layer was put at the interface by hand. The potentials have no explicit long-range electrostatics. PET-MAD's energies favour large dipoles more than r²SCAN's do, so it probably exaggerates differences between layers. The slab's free faces can set its gap. The melt's height is fixed by an assumed volume for each oxide, which the added thickness mostly repeats.", "note": "This is one small glass. Its step scatters from glass to glass by 0.6 to 1.2 V, depending on the layer, so only the mean of many is a prediction. A state's shares are as the DFT code divides it among the atoms, and another division would give other shares.", "zero_of_the_shifts": "The blank only adds HfO₂ to HfO₂, which should shift nothing, yet its vacuum step lies 0.26 ± 0.05 V from that of the stack with no layer, for an unknown cause. So the zero of these shifts is unsure by about that much, and those from the blank were mostly more negative than the measured ones.", "threshold_shift_of_all_cells_V": {"mean": -1.445, "standard_error": 0.093, "cells": 127, "mean_from_the_stack_with_no_layer": -1.183}, "r2SCAN": {"vacuum_step_hafnia_less_silica_eV": 0.024, "slab_gap_eV": 3.547, "highest_filled_state_shares": {"Si": 0.0, "O": 0.91, "Hf": 0.04, "Cs": 0.0, "Te": 0.04}, "lowest_empty_state_shares": {"Si": 0.01, "O": 0.43, "Hf": 0.05, "Cs": 0.05, "Te": 0.46}, "threshold_shift_V": -1.807, "largest_force_left_eV_per_angstrom": 0.556, "dopants": {"Cs": {"effective_coordination_number": 6.03, "oxygen_bond_angstrom": 3.128, "share_of_its_oxygens_on_Si": 0.54, "share_of_its_oxygens_on_Hf": 0.46}, "Te": {"effective_coordination_number": 3.33, "oxygen_bond_angstrom": 1.918, "share_of_its_oxygens_on_Si": 0.07, "share_of_its_oxygens_on_Hf": 0.86}}, "Si_O_Si_bridges": 47, "oxygens_on_one_Si": 3, "O_O_bonds": 0}, "structure_from_the_learned_potentials": {"cell_angstrom": [10.5, 10.5, 30.0], "elements": "Si Si Si O O Si O Si O O O O O Si O Si O Si O O O Si O O Si O O O O O Si Si Si O Si Si O Si O O O O Si O Si O O O O O Si Si O O O Si Si O O O Si O O Si O O O O O O O O O O Hf O Hf Hf Hf O O Hf O O O O O O Hf Hf O Hf Hf O O Hf Hf O O Hf Hf Hf O O O Hf O Hf O Hf Hf O O O O O Hf O O Hf O O O O O O O O O O Hf O O O O O Hf O O Hf O O O Hf O O Cs O O Cs O Te O O Te O O Te Te O Cs Cs", "tags": "011111111000010101011101111100100011001111100111110000000001000010010111211122221121122112212122121221212111221211121122111121211211222121222221111111111111111111", "positions_angstrom": [[6.223, 4.49, 6.38], [6.302, 4.306, 9.459], [8.47, 2.449, 10.256], [3.966, 2.822, 12.125], [8.897, 7.106, 12.78], [1.457, 5.598, 10.394], [1.073, 4.926, 9.002], [10.405, 7.121, 12.236], [0.182, 5.769, 11.374], [4.187, 0.811, 5.73], [7.568, 8.087, 5.832], [6.368, 3.982, 7.908], [7.666, 4.291, 5.632], [4.945, 6.995, 12.122], [9.73, 7.758, 7.313], [4.694, 1.384, 11.81], [4.166, 2.169, 7.924], [7.567, 0.664, 12.322], [9.373, 4.705, 7.567], [8.788, 1.662, 11.627], [3.961, 0.213, 12.626], [3.057, 9.384, 12.527], [4.89, 8.663, 6.185], [2.023, 9.576, 13.727], [7.662, 8.023, 12.279], [4.586, 5.428, 12.414], [7.618, 7.957, 10.668], [7.102, 0.079, 10.68], [3.679, 10.112, 8.023], [10.27, 10.38, 7.04], [7.5, 0.168, 9.132], [9.988, 9.17, 8.054], [6.169, 7.696, 6.64], [6.127, 0.39, 8.205], [6.538, 7.24, 9.724], [3.998, 4.28, 11.426], [9.416, 6.224, 5.283], [9.2, 7.764, 5.778], [9.722, 3.438, 9.952], [2.448, 4.594, 11.163], [3.823, 7.982, 12.665], [8.592, 7.97, 15.73], [1.415, 8.491, 10.16], [8.571, 9.499, 8.731], [10.389, 3.931, 8.579], [5.115, 7.268, 10.525], [8.39, 1.53, 8.935], [7.108, 3.287, 10.406], [2.123, 7.034, 10.062], [7.81, 9.524, 12.808], [9.216, 4.729, 5.937], [3.746, 9.859, 6.403], [6.428, 7.874, 8.264], [5.076, 3.48, 5.775], [2.205, 9.547, 5.863], [0.645, 10.102, 5.707], [0.906, 2.618, 6.038], [0.977, 9.071, 8.674], [0.717, 1.18, 5.235], [4.785, 4.292, 10.023], [3.995, 2.358, 6.304], [5.842, 6.102, 6.342], [2.51, 2.918, 5.912], [4.596, 0.791, 8.686], [4.398, 1.053, 10.246], [0.59, 2.769, 7.658], [10.373, 3.712, 5.361], [2.41, 9.455, 11.003], [10.183, 8.895, 5.012], [6.348, 7.264, 12.874], [6.159, 1.562, 12.333], [7.025, 5.717, 9.664], [9.728, 4.682, 23.166], [8.083, 6.003, 21.352], [8.214, 4.826, 19.565], [4.442, 0.758, 21.396], [0.979, 0.548, 23.459], [6.228, 8.456, 24.556], [2.724, 3.209, 24.558], [6.228, 9.93, 23.167], [7.948, 10.401, 17.144], [9.547, 2.067, 20.836], [6.227, 1.957, 22.973], [0.935, 1.07, 21.295], [2.508, 3.925, 20.342], [4.476, 1.913, 24.931], [0.978, 1.918, 24.931], [0.964, 6.294, 21.295], [6.243, 1.633, 20.813], [9.728, 3.211, 24.558], [2.729, 9.932, 23.172], [9.706, 7.65, 20.842], [6.225, 3.208, 24.558], [7.744, 8.451, 20.678], [0.978, 7.166, 24.932], [9.731, 8.46, 24.56], [2.921, 1.967, 20.816], [2.728, 1.96, 22.973], [1.096, 4.095, 17.874], [4.478, 0.546, 23.458], [4.475, 5.794, 23.451], [8.308, 10.165, 15.243], [6.231, 7.206, 22.969], [10.086, 3.915, 20.357], [7.974, 1.913, 24.929], [0.957, 10.22, 19.614], [1.546, 1.186, 16.225], [0.963, 5.155, 19.531], [7.979, 7.163, 24.925], [0.977, 5.799, 23.455], [7.785, 9.727, 18.918], [0.974, 4.36, 24.985], [9.731, 6.31, 19.278], [0.23, 3.39, 15.369], [2.735, 6.256, 19.296], [4.476, 4.354, 24.979], [10.191, 2.805, 17.354], [9.731, 9.164, 19.306], [9.734, 1.962, 22.975], [2.728, 8.458, 24.558], [4.592, 8.263, 20.709], [6.325, 5.647, 19.42], [6.299, 0.473, 19.285], [10.04, 1.396, 18.986], [7.976, 4.355, 24.981], [4.807, 3.039, 20.363], [9.73, 9.932, 23.171], [8.073, 0.708, 21.331], [4.491, 5.717, 21.272], [6.227, 4.68, 23.166], [2.653, 7.752, 20.707], [8.663, 3.961, 17.788], [4.479, 7.161, 24.925], [2.726, 7.209, 22.971], [9.738, 7.212, 22.972], [0.91, 8.859, 21.209], [7.976, 5.794, 23.454], [2.274, 8.873, 19.096], [2.725, 4.682, 23.17], [7.978, 0.544, 23.458], [4.48, 9.603, 24.983], [7.976, 9.604, 24.984], [0.98, 9.608, 24.988], [6.22, 7.192, 20.832], [6.292, 9.155, 15.364], [9.383, 1.427, 15.921], [1.283, 1.636, 10.966], [7.687, 3.074, 20.421], [7.879, 1.093, 13.892], [2.83, 4.638, 15.574], [0.941, 7.127, 13.462], [4.211, 4.775, 19.638], [6.789, 8.119, 18.104], [0.108, 8.335, 11.138], [0.431, 1.488, 14.768], [10.225, 9.952, 14.615], [2.435, 1.092, 19.194], [6.832, 7.603, 16.255], [1.239, 8.317, 15.05], [2.863, 7.591, 15.485], [7.958, 4.021, 14.327], [4.094, 10.276, 17.183]]}, "structure_after_r2SCAN": {"cell_angstrom": [10.5, 10.5, 30.0], "elements": "Si Si Si O O Si O Si O O O O O Si O Si O Si O O O Si O O Si O O O O O Si Si Si O Si Si O Si O O O O Si O Si O O O O O Si Si O O O Si Si O O O Si O O Si O O O O O O O O O O Hf O Hf Hf Hf O O Hf O O O O O O Hf Hf O Hf Hf O O Hf Hf O O Hf Hf Hf O O O Hf O Hf O Hf Hf O O O O O Hf O O Hf O O O O O O O O O O Hf O O O O O Hf O O Hf O O O Hf O O Cs O O Cs O Te O O Te O O Te Te O Cs Cs", "tags": "011111111000010101011101111100100011001111100111110000000001000010010111211122221121122112212122121221212111221211121122111121211211222121222221111111111111111111", "positions_angstrom": [[6.223, 4.49, 6.38], [6.27, 4.347, 9.456], [8.431, 2.462, 10.219], [4.116, 2.931, 12.115], [8.983, 7.2, 12.828], [1.445, 5.595, 10.4], [1.098, 4.887, 9.009], [10.504, 7.122, 12.238], [0.124, 5.775, 11.308], [4.187, 0.811, 5.73], [7.568, 8.087, 5.832], [6.368, 3.982, 7.908], [7.666, 4.291, 5.632], [4.962, 7.182, 12.161], [9.73, 7.758, 7.313], [4.715, 1.422, 11.833], [4.166, 2.169, 7.924], [7.648, 0.725, 12.404], [9.373, 4.705, 7.567], [8.78, 1.716, 11.601], [3.807, 0.35, 12.628], [2.954, 9.488, 12.441], [4.89, 8.663, 6.185], [1.6, 9.756, 13.283], [7.757, 8.12, 12.289], [4.593, 5.598, 12.397], [7.69, 7.964, 10.679], [7.114, 0.134, 10.676], [3.679, 10.112, 8.023], [10.27, 10.38, 7.04], [7.502, 0.182, 9.133], [9.988, 9.17, 8.054], [6.169, 7.696, 6.64], [6.127, 0.39, 8.205], [6.561, 7.297, 9.754], [4.019, 4.398, 11.444], [9.416, 6.224, 5.283], [9.2, 7.764, 5.778], [9.687, 3.452, 9.935], [2.445, 4.63, 11.218], [3.845, 8.169, 12.769], [8.714, 8.779, 16.321], [1.446, 8.485, 10.132], [8.571, 9.499, 8.731], [10.389, 3.931, 8.579], [5.148, 7.45, 10.566], [8.378, 1.55, 8.893], [7.048, 3.28, 10.379], [2.127, 7.014, 10.026], [7.974, 9.621, 12.776], [9.216, 4.729, 5.937], [3.746, 9.859, 6.403], [6.428, 7.874, 8.264], [5.076, 3.48, 5.775], [2.205, 9.547, 5.863], [0.645, 10.102, 5.707], [0.906, 2.618, 6.038], [0.977, 9.071, 8.674], [0.717, 1.18, 5.235], [4.75, 4.414, 10.005], [3.995, 2.358, 6.304], [5.842, 6.102, 6.342], [2.51, 2.918, 5.912], [4.596, 0.791, 8.686], [4.45, 1.095, 10.254], [0.59, 2.769, 7.658], [10.373, 3.712, 5.361], [2.528, 9.46, 10.844], [10.183, 8.895, 5.012], [6.385, 7.448, 12.905], [6.15, 1.432, 12.477], [6.99, 5.752, 9.687], [9.866, 5.724, 23.344], [8.226, 7.047, 21.522], [8.364, 5.861, 19.764], [4.588, 1.832, 21.57], [1.118, 1.589, 23.637], [6.366, 9.498, 24.734], [2.862, 4.251, 24.736], [6.366, 10.971, 23.345], [8.221, 11.36, 17.512], [9.697, 3.141, 21.059], [6.366, 2.999, 23.151], [1.076, 2.121, 21.489], [2.641, 4.98, 20.457], [4.614, 2.954, 25.109], [1.116, 2.959, 25.109], [1.108, 7.32, 21.455], [6.361, 2.758, 21.001], [9.866, 4.253, 24.736], [2.868, 10.974, 23.351], [9.862, 8.684, 21.044], [6.363, 4.25, 24.736], [7.915, 9.536, 20.993], [1.116, 8.207, 25.11], [9.869, 9.502, 24.738], [3.056, 3.028, 21.006], [2.866, 3.002, 23.151], [1.143, 5.148, 18.001], [4.616, 1.587, 23.636], [4.614, 6.836, 23.63], [8.544, 10.887, 15.68], [6.369, 8.248, 23.147], [10.268, 4.956, 20.527], [8.112, 2.955, 25.108], [1.118, 11.237, 19.839], [1.472, 2.321, 16.768], [1.091, 6.223, 19.678], [8.117, 8.204, 25.103], [1.115, 6.841, 23.634], [7.963, 10.944, 19.372], [1.112, 5.401, 25.163], [9.862, 7.354, 19.442], [0.381, 4.316, 15.446], [2.889, 7.297, 19.45], [4.615, 5.396, 25.157], [10.328, 3.766, 17.595], [9.895, 10.191, 19.563], [9.872, 3.004, 23.153], [2.867, 9.5, 24.736], [4.748, 9.322, 20.946], [6.511, 6.701, 19.55], [6.429, 1.711, 19.396], [10.135, 2.421, 19.208], [8.114, 5.397, 25.159], [4.923, 4.126, 20.558], [9.868, 10.974, 23.35], [8.204, 1.724, 21.426], [4.642, 6.773, 21.411], [6.365, 5.721, 23.344], [2.82, 8.779, 20.922], [8.761, 4.882, 18.001], [4.618, 8.202, 25.103], [2.865, 8.251, 23.149], [9.877, 8.253, 23.15], [1.09, 9.893, 21.442], [8.115, 6.836, 23.632], [2.44, 9.901, 19.322], [2.863, 5.724, 23.348], [8.116, 1.586, 23.636], [4.618, 10.644, 25.161], [8.115, 10.646, 25.162], [1.118, 10.65, 25.166], [6.383, 8.256, 20.979], [6.505, 10.004, 15.788], [9.432, 2.38, 15.951], [1.211, 1.696, 11.294], [7.853, 4.175, 20.735], [8.076, 1.265, 13.922], [2.84, 5.877, 15.703], [1.113, 7.128, 13.352], [4.325, 5.828, 19.786], [6.858, 9.296, 18.615], [0.153, 8.349, 11.116], [0.646, 2.451, 15.114], [10.573, 10.618, 15.303], [2.582, 2.132, 19.401], [6.947, 8.543, 16.868], [0.838, 8.86, 14.889], [2.399, 8.807, 15.772], [7.944, 4.415, 14.276], [4.119, 11.2, 17.369]]}, "run_times": ["melt and quench of 2 cells with the learned potential PET-MAD, 64 runs (162 atoms): 2,031 to 5,428 s each on 4 vCPUs (AMD EPYC, Intel Xeon).", "r²SCAN relaxation, 127 runs (162 atoms): 138 to 1,164 s each on 16 vCPUs (AMD EPYC, Intel Xeon).", "HSE06 single point, 4 runs (162 atoms): 661 to 1,314 s each on 16 vCPUs (AMD EPYC, Intel Xeon)."]}